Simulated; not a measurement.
{"formula": "ScF3", "space_group": "Pm-3m", "property": "doping limits", "method": {"name": "r²SCAN supercells of the charged native defects, at one k-point, corrected for their size, and set against HSE06's band edges", "program": "VASP 6.6.1, with our DFT code for the band edges and the permittivity, and pydefect 0.10.1 for the correction", "known_error": "Where two crystals' limits differed by 0.75 eV or more, the one with the lower value had reached the higher measured carrier density in 26 of 26 p-type pairs, mostly against three oxides, and 36 of 47 n-type ones, and in wide gaps the limits can be too hopeful by 0.7 eV or more."}, "notes": ["The limits are from vacancies of Sc and F; interstitial Sc and F; the antisites F on Sc and Sc on F. Net charges are in brackets, with any spin. With its electrons paired, each is taken at its usual charges, or, if it has none, at growing charges of both signs, up to one that is too great for it, and beyond 4 only as far as its ions' full charges lead. Unpaired electrons are tried where one of those states has a level for them. A listed state needn't be the defect's stable one anywhere in the gap, and at a high charge may include carriers that the host traps beside it. The supercell has 48 atoms, and its images lie 9.9 Å apart. There, at one mean-value k-point, away from Γ, VASP relaxed 34 defect structures with PBEsol, and then, with r²SCAN, each defect's best at each charge that it held. A relaxation stops, often at its first step in the second functional, once it is predicted to gain under 4 meV more in the first or 8 meV in the second, and that gain is counted. One that runs out of steps may have up to 50 meV left. The size correction (after Kumagai and Oba) uses a static permittivity of 7.4.", "A limit is the Fermi level at which the first of these native defects costs nothing, and says nothing of whether a dopant dissolves or is shallow. The growth may be as rich in F as the element is at 0 K, and isn't limited by the hot gas.", "The remaining notes are on the crystal's structure and ground state.", "The gap of a halide in r²SCAN is typically 25 to 35% too narrow, by our tests."], "caution": "Some of these results are doubtful; see the notes after them.", "structure": {"cell": {"a": 4.03}, "sites": [["Sc", "1a", 0, 0, 0], ["F", "3d", 0.5, 0, 0]], "relaxed_in": "r²SCAN", "starting_structure": "a calculated one from the Materials Project"}, "values": {"host_band_gap_eV": 8.8, "p_type_limit_above_valence_band_eV": null, "n_type_limit_below_conduction_band_eV": -0.08, "growth_for_these_limits": "the best for each doping", "are_only_lower_bounds": true}, "ground_state": {"method": "r²SCAN", "program": "our DFT code", "energy_above_hull_meV_per_atom": 0, "magnetic_order": "none"}, "notes_on_the_results": {"notes": ["Aligned by the mean electrostatic potential, HSE06's valence-band top lies 1.04 eV below r²SCAN's, and its conduction-band bottom 0.73 eV above r²SCAN's, whose gap is 7.03 eV with the supercell's settings. The chemical potentials are bounded by the crystal's competing phases, calculated in our DFT code with r²SCAN at 0 K. Any lower form of its own formula is ignored.", "p-type limit: not settled, since the whole cell rearranged around F on Sc (4+), which might pin first. The structures that did settle put it at 0.57 eV or more, counted from the valence-band top into the gap. With the Fermi level at that value, interstitial Sc (3+) costs nothing. This is with chemical potentials, counted from the elements at 0 K, of −17.02 eV for Sc and 0.00 eV for F, in equilibrium with F₂.", "In that growth, with the Fermi level at the valence-band top, the formation energies, in the order in which the donors would pin it, are −1.70 eV for interstitial Sc (3+), −0.32 eV for interstitial F (+), −0.95 eV for Sc on F (4+), −0.17 eV for the F vacancy (+), −0.22 eV for F on Sc (3+, spin 3/2), 0.70 eV for F on Sc (2+, spin 2), 4.57 eV for Sc on F (3+, spin 1/2), 4.48 eV for interstitial Sc (2+, spin 1/2), 2.66 eV for F on Sc (+, spin 3/2), 10.56 eV for Sc on F (2+) and 17.52 eV for Sc on F (+, spin 1/2). For a lower form of F on Sc (2+, spin 2) there is only a rough estimate from PBEsol, by which it would pin the Fermi level later. Interstitial Sc (3+) has 8 F at 2.15 to 2.32 Å, and 3 F atoms have moved 0.8 to 0.9 Å towards it.", "n-type limit: −0.08 eV, counted from the conduction-band bottom into the gap, and so inside the band. Only with the Fermi level there would interstitial F (−) cost nothing. In a gap this wide, the error in that edge leaves it open whether n-type doping is hindered. This is in the growth that favours n-type doping most, with chemical potentials, counted from the elements at 0 K, of 0.00 eV for Sc and −5.67 eV for F, in equilibrium with elemental Sc.", "In that growth, with the Fermi level at the conduction-band bottom, the formation energies, in the order in which the acceptors would pin it, are 0.08 eV for interstitial F (−), 0.57 eV for the F vacancy (−), 3.02 eV for the Sc vacancy (3−), 8.78 eV for the Sc vacancy (2−, spin 1/2), 14.07 eV for F on Sc (2−) and 20.20 eV for F on Sc (−, spin 1/2). For F on Sc (4−) and F on Sc (3−) there is only a rough estimate from PBEsol, by which each would pin the Fermi level later. Interstitial F (−) has 2 Sc at 2.07 to 2.10 Å and 1 F at 2.33 Å, and one F atom has moved 1.2 Å away from it.", "HSE06 often falls short in a gap this wide. DD-RSH-CAM, a hybrid whose exact exchange follows the crystal's screening in r²SCAN, puts the band edges 14.1 eV apart, by our DFT code and without spin–orbit coupling. With its edges in place of HSE06's, the same defects would give an n-type limit of 1.98 eV. That can't be trusted across so large a difference, but the limits from HSE06 are probably too hopeful.", "Sc on F (2−) and Sc on F (−) are left out, since each doesn't hold that charge here, and gives electrons to the conduction band or to distant atoms. Whether a defect holds a charge was tested only in PBEsol or r²SCAN, so a state that is left out might be held with the Fermi level between r²SCAN's band edge and HSE06's. The n-type limit lies beyond r²SCAN's own band edge, so such a state could pin the Fermi level sooner. One of the runs for F on Sc (4+) gave no usable energy, so a cheaper form may have been missed.", "A self-trapped electron in the perfect crystal, which isn't counted here, costs nothing with the Fermi level 0.89 eV below the conduction-band bottom, so by this method it pins the Fermi level there first.", "The remaining notes are on the crystal's structure and ground state.", "The crystal's relaxation began in space group R32 with 4 atoms in the primitive cell, and ended within 0.03 Å of the higher symmetry of space group Pm-3m."]}, "run_times": {"this_property": ["Our DFT code, r²SCAN single point (4 atoms, 128 k-points): 5 s on 4 vCPUs (AMD EPYC).", "Our DFT code, HSE06 single point with band energies (4 atoms, 5×5×5 k-mesh, bands at 1 k-point): 17 s on 16 vCPUs (AMD EPYC).", "Our DFT code, r²SCAN single point with band energies (4 atoms, 7×7×7 k-mesh, bands at 4 k-points): 3 s on 4 vCPUs (AMD EPYC).", "Our DFT code, r²SCAN DFPT Γ-point phonons, permittivity and Born charges with their ground state (4 atoms, 128 k-points, further k-points of its own for the field's response): 9 s on 4 vCPUs (AMD EPYC).", "pydefect, finite-size charge corrections, 53 runs: 2 to 3 s each on 4 vCPUs, summing to 2.3 min.", "Our DFT code, r²SCAN DFPT permittivity and Born charges with their ground state (4 atoms, 128 k-points, further k-points of its own for the field's response): 8 s on 4 vCPUs (AMD EPYC).", "Our DFT code, RPA@r²SCAN dielectric matrix at one q-point with its ground state (4 atoms, 2×2×2 k-mesh, 588 empty bands, 150 eV screening cutoff): 5 s on 4 vCPUs (Intel Xeon).", "Our DFT code, DD-RSH-CAM single point (4 atoms, 5×5×5 k-mesh): 6 s on 16 vCPUs (AMD EPYC).", "Our DFT code, DD-RSH-CAM's screened stand-in single point with band energies (4 atoms, 5×5×5 k-mesh, bands at 1 k-point): 9 s on 16 vCPUs (AMD EPYC).", "Its runs, timed or not, include those on the perfect crystal, and any on an element, but not those behind its hull of competing phases."]}}